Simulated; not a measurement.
{"material": "amorphous Ti₀.₈La₀.₂O₁.₉ on monolayer MoS₂", "family": "amorphous insulators on monolayer channels", "design": {"channel": "MoS2", "host": "Ti", "guest": "La", "share": 0.2, "nitrogen": 0}, "what": "one periodic stack of amorphous Ti₀.₈La₀.₂O₁.₉ and monolayer MoS₂, with two interfaces", "formula": "La8Mo12Ti32H8O80S24", "method": "A stack is periodic, with one perfect trigonal prismatic sheet of 12 formula units between the two faces of a film of the insulator. The film was melted and quenched alone by the learned potential PET-MAD, with every mass set to 25 u, and four hydrogens on each face, which extra anions balance (two H₂O in an oxide). Restraints kept it within 21 Å, the anions apart, and each hydrogen on an anion near its face. That potential, with D3's dispersion, laid the sheet on the film and set the stack's height. Then r²SCAN+rVV10 relaxed its atoms for up to about eight steps at Γ, and r²SCAN at one other k-point lined up the sheet and the film's middle by the potentials at their atoms. The insulator's edges are medians over 6 cells of the glass alone, which PET-MAD quenched and r²SCAN relaxed. They are from PBE0 with 1/ε∞ of exact exchange, in one snapshot of PET-MAD's zero-point and 300 K vibrations. The sheet is cut from the 2H crystal, as r²SCAN+rVV10 relaxes that. Its edges are the free sheet's in HSE06, each moved as spin–orbit coupling moves r²SCAN's. The code is our DFT code, but for the crystal, the spin–orbit shifts and the glass's ε∞, which are VASP's.", "check_against_measurements": {"summary": "This method failed its check, against 20 barriers for holes by photoemission on MoS₂ and WS₂ of one or more layers. A change of insulator was 1.31 eV off (root mean square), where 0.5 was allowed and predicting no change gives 1.28. The values were 1.0 eV off, and the worst, one each of TiO₂ and ZnO, 2.5 eV. Three changes of channel on silica were 0.95 eV off, against 0.57. Six conduction edges by internal photoemission were from 0.4 eV too low to 1.4 eV too high. These figures are from before hydrogen was tethered to the anions in the melt. The channel's gap, which the barrier for electrons subtracts, is unchecked, as are the density, the permittivity and the bonds.", "properties": {}}, "caveats": ["The barriers rest on the dipoles of the film's faces, which the potential and the assumed amount of hydrogen set, and the standard errors leave that out. The potential feels no long-range field, and nothing keeps a film unpolarised. So a stack's barriers are for the film's middle, between faces whose own can differ by 2 eV. An insulator that is grown on a sheet may meet it quite differently, and its screening of the sheet's gap isn't included.", "A stack has a gap if r²SCAN gives it over 0.3 eV at its one k-point. The others are averaged in, and the mean is unsound if they are the majority.", "By our own rule, a cell is partly crystallised if its cations' strongest Bragg peak is over half a perfect crystal's. Glassy ones have 0.15 to 0.4 of it, and some lie between.", "The hybrid's gaps of these glasses can miss those of real films by about 2 eV either way. Silica's is 9.9 eV against a measured 8.9 (Afanas'ev and Stesmans, 2000).", "The quick quench leaves defects in some films, such as molecules of water, or silicon with under four anions."], "against_photoemission": "This very pair wasn't compared. In the check's TiO₂ on monolayer MoS₂, the barrier for holes is within 0.1 eV of one group's measured value. In the check's TiO₂ on multilayer MoS₂, the barrier for holes is 2.49 eV above one group's measured value. Those two groups' measurements conflict by about 2.5 eV, once the calculated change with thickness is allowed for. This design may miss by another amount.", "this_stack": {"electron_barrier_ev": 1.303, "hole_barrier_ev": 1.439, "r2scan_gap_at_one_k_point_ev": 2.105}, "mean_of_all_stacks": {"electron_barrier_ev": 1.113, "hole_barrier_ev": 1.63, "percent_with_a_gap": 100.0}, "partly_crystallised": false, "strongest_bragg_peak_of_the_cations": 0.241, "closest_pair_across_without_hydrogen": {"atoms": "S–O", "angstrom": 2.99}, "hydrogens_on_no_anion": 0, "oxygens_with_two_or_more_hydrogens": 1, "quench_ps": 14.4, "structure_from_learned_potential": {"lattice_angstrom": [[11.0, 0.0, 0.0], [-5.5, 9.526, 0.0], [0.0, 0.0, 25.918]], "sites_fractional": [["Mo", 0.1765, 0.6735, 0.0619], ["S", 0.8424, 0.3407, 0.9996], ["S", 0.8421, 0.3401, 0.1198], ["Mo", 0.3437, 0.0091, 0.0598], ["S", 0.0114, 0.6737, 0.0017], ["S", 0.008, 0.6745, 0.1204], ["Mo", 0.1762, 0.1745, 0.0588], ["S", 0.843, 0.8406, 0.9995], ["S", 0.8417, 0.8408, 0.1191], ["Mo", 0.3432, 0.5079, 0.0596], ["S", 0.0087, 0.1745, 0.9994], ["S", 0.0101, 0.1741, 0.1192], ["Mo", 0.5103, 0.8404, 0.06], ["S", 0.1763, 0.5108, 0.0007], ["S", 0.1764, 0.506, 0.1204], ["Mo", 0.5101, 0.3411, 0.0593], ["S", 0.1763, 0.0065, 0.9991], ["S", 0.1773, 0.0096, 0.1191], ["Mo", 0.6762, 0.6735, 0.0594], ["S", 0.3435, 0.3417, 0.9992], ["S", 0.3427, 0.3405, 0.119], ["Mo", 0.8425, 0.0075, 0.0593], ["S", 0.5101, 0.6743, 0.9996], ["S", 0.5101, 0.6738, 0.1197], ["Mo", 0.6756, 0.1742, 0.0595], ["S", 0.3407, 0.8391, 0.0018], ["S", 0.3445, 0.843, 0.1205], ["Mo", 0.8414, 0.5061, 0.06], ["S", 0.5098, 0.1747, 0.9995], ["S", 0.5102, 0.1757, 0.1196], ["Mo", 0.0096, 0.8416, 0.0598], ["S", 0.6768, 0.5076, 0.9995], ["S", 0.6753, 0.5072, 0.1195], ["Mo", 0.0094, 0.341, 0.0597], ["S", 0.6751, 0.0072, 0.9996], ["S", 0.6766, 0.0085, 0.1194], ["O", 0.6435, 0.6079, 0.8307], ["O", 0.7635, 0.2399, 0.639], ["O", 0.2079, 0.918, 0.5982], ["La", 0.7583, 0.672, 0.4662], ["O", 0.5693, 0.7433, 0.5842], ["O", 0.7913, 0.8802, 0.5116], ["O", 0.96, 0.998, 0.331], ["O", 0.7005, 0.9087, 0.8259], ["Ti", 0.23, 0.7301, 0.4342], ["Ti", 0.5892, 0.885, 0.531], ["O", 0.907, 0.0831, 0.6959], ["O", 0.5412, 0.3043, 0.34], ["Ti", 0.5396, 0.4204, 0.6917], ["O", 0.731, 0.8143, 0.6599], ["Ti", 0.7051, 0.2805, 0.7906], ["O", 0.0096, 0.8153, 0.504], ["O", 0.0539, 0.0549, 0.4442], ["Ti", 0.2905, 0.0893, 0.647], ["O", 0.3884, 0.2538, 0.6887], ["O", 0.8733, 0.4967, 0.5304], ["Ti", 0.0628, 0.9482, 0.2906], ["O", 0.8203, 0.3594, 0.4339], ["Ti", 0.8213, 0.6178, 0.8396], ["O", 0.3673, 0.5077, 0.5614], ["O", 0.6421, 0.1493, 0.84], ["O", 0.9968, 0.7662, 0.306], ["Ti", 0.6682, 0.3685, 0.395], ["O", 0.9119, 0.2563, 0.4978], ["Ti", 0.27, 0.3879, 0.762], ["O", 0.3836, 0.9861, 0.8993], ["O", 0.9426, 0.8161, 0.4098], ["O", 0.0372, 0.6051, 0.4379], ["O", 0.3388, 0.6859, 0.6474], ["O", 0.3029, 0.6088, 0.4281], ["O", 0.43, 0.8632, 0.4047], ["O", 0.3428, 0.9772, 0.6952], ["Ti", 0.7774, 0.8344, 0.5803], ["O", 0.4399, 0.1335, 0.5998], ["La", 0.9932, 0.7013, 0.5912], ["O", 0.2125, 0.4925, 0.7907], ["O", 0.2471, 0.0894, 0.5121], ["La", 0.1664, 0.7787, 0.8958], ["O", 0.5668, 0.3933, 0.4435], ["La", 0.8871, 0.0655, 0.7941], ["O", 0.1194, 0.0306, 0.6856], ["O", 0.0409, 0.559, 0.3373], ["Ti", 0.4911, 0.9648, 0.7213], ["O", 0.7093, 0.8347, 0.409], ["O", 0.2932, 0.3241, 0.3615], ["O", 0.1818, 0.3799, 0.6932], ["O", 0.2137, 0.1916, 0.6103], ["O", 0.5, 0.6089, 0.3719], ["O", 0.7416, 0.0096, 0.5765], ["O", 0.957, 0.6374, 0.7923], ["Ti", 0.0969, 0.1978, 0.6608], ["O", 0.1487, 0.372, 0.8984], ["O", 0.6265, 0.1363, 0.7406], ["Ti", 0.4446, 0.0466, 0.8382], ["O", 0.5029, 0.3804, 0.5411], ["Ti", 0.3135, 0.5229, 0.4966], ["O", 0.7351, 0.6492, 0.5643], ["Ti", 0.5271, 0.7556, 0.6626], ["O", 0.0883, 0.1221, 0.8697], ["La", 0.1262, 0.8403, 0.7435], ["O", 0.6277, 0.0088, 0.4739], ["Ti", 0.237, 0.1555, 0.8267], ["Ti", 0.511, 0.7457, 0.4134], ["O", 0.5005, 0.1482, 0.5005], ["O", 0.6291, 0.4374, 0.6314], ["O", 0.0309, 0.9677, 0.2236], ["Ti", 0.3569, 0.2, 0.3535], ["Ti", 0.1161, 0.9223, 0.4535], ["Ti", 0.0446, 0.5178, 0.7935], ["O", 0.9197, 0.7075, 0.8923], ["O", 0.1677, 0.8284, 0.3929], ["O", 0.1541, 0.5275, 0.511], ["La", 0.0489, 0.1306, 0.5339], ["O", 0.5106, 0.7022, 0.4849], ["Ti", 0.9863, 0.6757, 0.367], ["Ti", 0.7816, 0.1724, 0.4433], ["O", 0.2771, 0.8783, 0.4812], ["Ti", 0.9101, 0.8877, 0.6868], ["O", 0.2106, 0.976, 0.8241], ["Ti", 0.5378, 0.4208, 0.809], ["O", 0.9905, 0.2129, 0.6123], ["O", 0.3477, 0.3662, 0.8324], ["O", 0.5027, 0.7844, 0.7301], ["O", 0.9171, 0.883, 0.7569], ["O", 0.2823, 0.3443, 0.4799], ["O", 0.9545, 0.7506, 0.6756], ["O", 0.7929, 0.5533, 0.3833], ["O", 0.2475, 0.0674, 0.3072], ["Ti", 0.4708, 0.0364, 0.439], ["O", 0.1346, 0.6237, 0.7305], ["O", 0.1607, 0.1904, 0.7695], ["Ti", 0.1725, 0.5524, 0.6711], ["O", 0.0508, 0.5424, 0.6272], ["La", 0.6692, 0.3, 0.5721], ["O", 0.8935, 0.3364, 0.7853], ["O", 0.0788, 0.5582, 0.8592], ["Ti", 0.7868, 0.0981, 0.6413], ["O", 0.4488, 0.9025, 0.5538], ["O", 0.6159, 0.1592, 0.401], ["La", 0.4967, 0.7244, 0.8173], ["Ti", 0.9684, 0.4531, 0.4863], ["Ti", 0.8998, 0.9697, 0.3967], ["O", 0.4979, 0.5564, 0.6568], ["O", 0.7084, 0.4213, 0.8414], ["O", 0.4639, 0.4886, 0.7518], ["O", 0.9548, 0.9347, 0.6024], ["O", 0.3498, 0.1126, 0.4168], ["O", 0.3579, 0.7227, 0.8891], ["O", 0.6332, 0.3956, 0.7497], ["Ti", 0.3436, 0.9971, 0.5494], ["Ti", 0.4042, 0.2693, 0.4879], ["O", 0.872, 0.1248, 0.4003], ["O", 0.5913, 0.9576, 0.6608], ["Ti", 0.5353, 0.5396, 0.5878], ["O", 0.4062, 0.9036, 0.7904], ["O", 0.4426, 0.2127, 0.8196], ["H", 0.2, 0.2988, 0.3727], ["H", 0.4168, 0.5169, 0.3667], ["H", 0.0626, 0.5699, 0.3011], ["H", 0.9519, 0.9048, 0.2027], ["H", 0.4238, 0.7888, 0.9137], ["H", 0.2385, 0.4078, 0.8813], ["H", 0.0969, 0.2089, 0.8856], ["H", 0.1169, 0.4372, 0.8876]]}, "structure_after_r2scan": {"lattice_angstrom": [[11.0, 0.0, 0.0], [-5.5, 9.526, 0.0], [0.0, 0.0, 25.918]], "sites_fractional": [["Mo", 0.1956, 0.6887, 0.063], ["S", 0.8617, 0.3557, 0.0001], ["S", 0.8608, 0.3551, 0.1209], ["Mo", 0.362, 0.023, 0.061], ["S", 0.0308, 0.689, 0.0024], ["S", 0.0265, 0.6888, 0.1218], ["Mo", 0.1948, 0.189, 0.0601], ["S", 0.8627, 0.856, 0.0001], ["S", 0.8604, 0.855, 0.1203], ["Mo", 0.3615, 0.5223, 0.0606], ["S", 0.0275, 0.1893, 0.0003], ["S", 0.0285, 0.1888, 0.1207], ["Mo", 0.5289, 0.8553, 0.0609], ["S", 0.1947, 0.5246, 0.0015], ["S", 0.1952, 0.5204, 0.1219], ["Mo", 0.5283, 0.3556, 0.0603], ["S", 0.1953, 0.0217, 0.0001], ["S", 0.196, 0.0238, 0.1208], ["Mo", 0.6949, 0.6883, 0.0601], ["S", 0.3617, 0.3561, 0.9999], ["S", 0.3613, 0.355, 0.1205], ["Mo", 0.8615, 0.0225, 0.0605], ["S", 0.5282, 0.6886, 0.0001], ["S", 0.5288, 0.6883, 0.1207], ["Mo", 0.6946, 0.1889, 0.0604], ["S", 0.3601, 0.8542, 0.0023], ["S", 0.3639, 0.8575, 0.122], ["Mo", 0.8607, 0.5214, 0.0608], ["S", 0.5279, 0.1885, 0.0001], ["S", 0.5288, 0.1899, 0.1209], ["Mo", 0.029, 0.8566, 0.0611], ["S", 0.6952, 0.5217, 0.9998], ["S", 0.6942, 0.5219, 0.1207], ["Mo", 0.0281, 0.3558, 0.0609], ["S", 0.6946, 0.0219, 0.0002], ["S", 0.6954, 0.0227, 0.1208], ["O", 0.6384, 0.5985, 0.8294], ["O", 0.7558, 0.2302, 0.6423], ["O", 0.1955, 0.9102, 0.5953], ["La", 0.7356, 0.6686, 0.4629], ["O", 0.5599, 0.7354, 0.5837], ["O", 0.7873, 0.885, 0.5103], ["O", 0.9591, 0.0128, 0.3306], ["O", 0.6888, 0.9004, 0.8259], ["Ti", 0.2085, 0.7161, 0.4184], ["Ti", 0.5718, 0.8737, 0.5317], ["O", 0.9008, 0.0763, 0.6962], ["O", 0.5412, 0.306, 0.3377], ["Ti", 0.5383, 0.4121, 0.6899], ["O", 0.7242, 0.812, 0.6586], ["Ti", 0.7022, 0.2732, 0.7901], ["O", 0.9984, 0.8093, 0.5018], ["O", 0.0458, 0.0529, 0.4438], ["Ti", 0.283, 0.0793, 0.645], ["O", 0.3861, 0.2456, 0.6856], ["O", 0.8615, 0.488, 0.5326], ["Ti", 0.0608, 0.9687, 0.2883], ["O", 0.8255, 0.36, 0.4305], ["Ti", 0.8146, 0.6063, 0.841], ["O", 0.3657, 0.4965, 0.5584], ["O", 0.6428, 0.1451, 0.8413], ["O", 0.9852, 0.7779, 0.2991], ["Ti", 0.6706, 0.3656, 0.3923], ["O", 0.8452, 0.2343, 0.5072], ["Ti", 0.2655, 0.3769, 0.7592], ["O", 0.374, 0.9846, 0.8978], ["O", 0.9171, 0.8109, 0.406], ["O", 0.0516, 0.6109, 0.4536], ["O", 0.3306, 0.6727, 0.6466], ["O", 0.2977, 0.6121, 0.4331], ["O", 0.4143, 0.8559, 0.3953], ["O", 0.3356, 0.9687, 0.6934], ["Ti", 0.7687, 0.8339, 0.5779], ["O", 0.429, 0.1231, 0.5963], ["La", 0.9772, 0.6949, 0.5898], ["O", 0.2082, 0.4809, 0.789], ["O", 0.2387, 0.083, 0.5091], ["La", 0.1576, 0.7719, 0.8906], ["O", 0.575, 0.3917, 0.4422], ["La", 0.8797, 0.0552, 0.7951], ["O", 0.1121, 0.0222, 0.6838], ["O", 0.0878, 0.6105, 0.3561], ["Ti", 0.4821, 0.9544, 0.7217], ["O", 0.7019, 0.8506, 0.4072], ["O", 0.2918, 0.3284, 0.3626], ["O", 0.1749, 0.37, 0.6913], ["O", 0.2049, 0.1838, 0.6085], ["O", 0.5146, 0.6048, 0.3876], ["O", 0.7216, 0.001, 0.5765], ["O", 0.9627, 0.6368, 0.7971], ["Ti", 0.0885, 0.1882, 0.6594], ["O", 0.1702, 0.3793, 0.9012], ["O", 0.6178, 0.1251, 0.742], ["Ti", 0.4472, 0.0421, 0.8375], ["O", 0.5028, 0.3717, 0.539], ["Ti", 0.3015, 0.5048, 0.495], ["O", 0.7276, 0.6481, 0.5609], ["Ti", 0.5181, 0.7447, 0.6626], ["O", 0.0818, 0.1213, 0.8681], ["La", 0.1182, 0.8322, 0.7421], ["O", 0.5973, 0.9817, 0.4684], ["Ti", 0.2307, 0.1448, 0.8257], ["Ti", 0.5073, 0.7544, 0.4176], ["O", 0.4941, 0.1375, 0.4977], ["O", 0.6274, 0.4325, 0.6289], ["O", 0.0315, 0.9985, 0.2224], ["Ti", 0.3576, 0.2059, 0.3516], ["Ti", 0.1136, 0.9243, 0.4554], ["Ti", 0.0439, 0.5102, 0.7934], ["O", 0.9049, 0.6876, 0.8959], ["O", 0.1457, 0.8446, 0.3919], ["O", 0.1209, 0.4462, 0.5108], ["La", 0.0429, 0.1315, 0.5337], ["O", 0.5115, 0.7022, 0.4862], ["Ti", 0.9707, 0.7062, 0.3619], ["Ti", 0.7577, 0.1637, 0.4448], ["O", 0.2759, 0.8831, 0.4728], ["Ti", 0.9014, 0.8811, 0.6862], ["O", 0.1914, 0.9623, 0.8237], ["Ti", 0.5333, 0.4118, 0.8078], ["O", 0.9772, 0.1998, 0.6115], ["O", 0.3459, 0.3569, 0.8317], ["O", 0.4917, 0.7733, 0.7304], ["O", 0.9095, 0.8753, 0.7561], ["O", 0.2934, 0.3424, 0.4722], ["O", 0.9445, 0.7429, 0.6749], ["O", 0.795, 0.5508, 0.3773], ["O", 0.2458, 0.0751, 0.3041], ["Ti", 0.453, 0.0206, 0.4354], ["O", 0.1276, 0.6146, 0.73], ["O", 0.1569, 0.1804, 0.7681], ["Ti", 0.1626, 0.5422, 0.6701], ["O", 0.0455, 0.5404, 0.6259], ["La", 0.6656, 0.2825, 0.571], ["O", 0.8903, 0.3299, 0.7844], ["O", 0.0856, 0.5498, 0.859], ["Ti", 0.7769, 0.0871, 0.6426], ["O", 0.4256, 0.8832, 0.5527], ["O", 0.6089, 0.1577, 0.4001], ["La", 0.4881, 0.7128, 0.8177], ["Ti", 0.952, 0.4379, 0.4887], ["Ti", 0.8947, 0.9792, 0.3967], ["O", 0.4968, 0.55, 0.6558], ["O", 0.7003, 0.4102, 0.8409], ["O", 0.4591, 0.4767, 0.7502], ["O", 0.9456, 0.9306, 0.6009], ["O", 0.3492, 0.1192, 0.4135], ["O", 0.3587, 0.7259, 0.8898], ["O", 0.6314, 0.3879, 0.7484], ["Ti", 0.3314, 0.9866, 0.5464], ["Ti", 0.4087, 0.2628, 0.4854], ["O", 0.8741, 0.1353, 0.4076], ["O", 0.5813, 0.9473, 0.6619], ["Ti", 0.5344, 0.5321, 0.5866], ["O", 0.3939, 0.8938, 0.7905], ["O", 0.4351, 0.199, 0.8156], ["H", 0.2292, 0.307, 0.3919], ["H", 0.4334, 0.5129, 0.3797], ["H", 0.1162, 0.6045, 0.3212], ["H", 0.9427, 0.9482, 0.2045], ["H", 0.4251, 0.8003, 0.9122], ["H", 0.2518, 0.3991, 0.8802], ["H", 0.0968, 0.2093, 0.8851], ["H", 0.1397, 0.4438, 0.888]]}, "definitions": "The barrier for holes is the channel's valence edge less the insulator's, and that for electrons is the insulator's conduction edge less the channel's. By our own rule, the glass's valence edge passes over one filled level for every 20 anions, which in oxides usually puts it 0.2 to 0.7 eV under the highest, and with nitrogen can put it further. Its conduction edge passes over up to as many empty levels that are spread over fewer than ten atoms.", "run_times": ["r²SCAN and HSE06 on the channel in our DFT code, 2 runs (3 to 12 atoms): 8 to 30 s each on 16 vCPUs (AMD EPYC, Intel Xeon).", "melt, quench and vibrations of the glass with PET-MAD, 6 runs (116 atoms): 938 to 2,749 s each on 4 vCPUs (AMD EPYC, Intel Xeon).", "r²SCAN relaxation of the glass in our DFT code, 6 runs (116 atoms): 180 to 1,814 s each on 16 vCPUs (AMD EPYC, Intel Xeon).", "levels of the glass in our DFT code, once with HSE06 and twice with dielectric-dependent PBE0, 6 runs (116 atoms): 400 to 1,444 s each on 16 vCPUs (AMD EPYC, Intel Xeon).", "melt and quench of the film with PET-MAD, 16 runs (128 atoms): 2,041 to 2,748 s each on 4 vCPUs (AMD EPYC).", "relaxation of the sheet on the film with PET-MAD and D3, 16 runs (164 atoms): 357 to 690 s each on 4 vCPUs (AMD EPYC).", "r²SCAN+rVV10 relaxation of the stack in our DFT code, 15 runs (164 atoms): 71 to 168 s each on 16 vCPUs (AMD EPYC, Intel Xeon).", "r²SCAN+rVV10 relaxation of the stack in our DFT code, with no result as it stopped with an error, 2 runs: 251 to 254 s each on 16 vCPUs (AMD EPYC)."]}